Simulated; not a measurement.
{"material": "amorphous Fe₇₃B₁₄Si₁₃", "nominal_atomic_percent": {"B": 14.0, "Fe": 73.0, "Si": 13.0}, "how_its_cells_were_made": "The learned potential PET-OMat-S 1.0 cooled 4 melts of about 100 atoms (starting temperature 2500 to 2700 K) at 68 to 74 K/ps, with its pressure corrected to DFT's, to 45% of their starting temperature, and then to 300 K in a few ps. VASP, in r²SCAN at one k-point, with collinear spin from a ferromagnetic start, then relaxed each glass's atoms and volume at 0 K. So fast a quench leaves more disorder than a real glass has, and the composition may really crystallise or unmix.", "cell": "Number 3 of 4. One cell's values scatter about the glass's.", "atoms_in_the_cell": {"B": 14, "Fe": 73, "Si": 13}, "structure": {"method": "A learned potential's quench, relaxed in r²SCAN by VASP.", "cubic_cell_side_angstrom": 10.301, "positions_angstrom": {"B": [[9.83, 8.01, 2.01], [8.39, 6.84, 9.67], [8.46, 1.91, 8.11], [9.11, 7.59, 6.77], [9.64, 4.18, 6.63], [3.77, 9.07, 2.57], [5.76, 0.46, 9.24], [4.61, 3.11, 8.16], [1.6, 6.24, 7.6], [6.28, 2.19, 2.68], [2.91, 1.85, 1.62], [0.39, 3.31, 0.15], [3.66, 9.57, 6.87], [2.16, 4.13, 4.82]], "Fe": [[7.28, 8.39, 5.92], [5.52, 9.72, 0.76], [4.99, 7.49, 6.1], [4.07, 1.64, 10.01], [2.92, 7.82, 7.43], [1.77, 4.17, 2.77], [0.88, 1.94, 1.87], [9.39, 2.11, 6.05], [7.89, 0.41, 9.73], [10.03, 0.37, 8.09], [2.47, 3.55, 0.42], [6.3, 1.73, 0.71], [8.9, 6.78, 4.92], [10.29, 7.36, 0.07], [5.57, 1.57, 4.49], [7.81, 4.68, 5.71], [6.56, 6.69, 4.19], [6.78, 2.55, 6.32], [9.66, 5.94, 7.89], [6.12, 3.85, 3.91], [7.11, 0.2, 2.54], [2.28, 0.29, 8.07], [0.09, 2.93, 8.3], [8.55, 8.57, 8.49], [7.41, 0.37, 7.34], [3.94, 9.26, 9.25], [0.09, 9.88, 1.52], [4.84, 4.2, 10.07], [8.36, 8.62, 3.46], [3.91, 4.76, 3.81], [7.23, 6.61, 7.62], [4.47, 0.79, 2.5], [9.41, 9.41, 5.93], [4.26, 7.62, 0.86], [2.45, 6.9, 9.67], [5.81, 4.69, 7.75], [7.31, 3.73, 1.51], [2.96, 2.37, 3.83], [10.21, 6.27, 2.87], [0.57, 8.21, 7.88], [9.71, 3.84, 2.08], [2.64, 2.77, 8.34], [0.81, 7.05, 5.84], [2.03, 0.16, 3.27], [5.99, 8.93, 8.18], [3.46, 0.69, 5.35], [4.28, 7.1, 3.3], [9.69, 0.47, 3.71], [8.16, 2.54, 3.86], [4.69, 1.09, 7.59], [5.54, 9.25, 3.89], [6.49, 7.56, 10.12], [3.44, 5.06, 8.07], [3.84, 3.25, 6.06], [1.42, 9.73, 5.97], [8.17, 6.46, 1.55], [10.2, 4.6, 4.72], [6.46, 2.42, 8.79], [8.16, 3.96, 7.95], [1.36, 4.33, 6.69], [7.04, 5.16, 9.8], [8.3, 8.78, 0.76], [1.26, 1.37, 9.97], [3.0, 8.53, 4.69], [0.49, 8.52, 3.9], [1.93, 7.96, 1.91], [5.83, 5.6, 1.96], [2.82, 10.09, 0.98], [3.05, 5.9, 5.86], [1.24, 4.88, 9.12], [4.55, 3.22, 2.0], [9.36, 4.99, 10.15], [8.71, 2.71, 10.03]], "Si": [[1.24, 9.24, 9.8], [8.15, 5.01, 3.41], [5.38, 5.21, 5.61], [4.84, 6.8, 8.73], [1.57, 1.86, 6.39], [0.56, 2.47, 4.09], [5.52, 9.94, 6.04], [3.5, 5.47, 1.52], [6.4, 7.97, 2.14], [1.99, 6.36, 3.84], [7.65, 0.37, 4.92], [8.8, 1.46, 1.63], [1.08, 5.52, 1.02]]}}, "density": {"method": "The volume that VASP's r²SCAN gave after the learned potential's quench.", "known_error": "Against 31 measured amorphous metals it was 3% high on average, and its root-mean-square error in a change was 9%.", "g_per_cm3": 6.98}}